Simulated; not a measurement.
{"formula": "Cs2KRuOF5", "space_group": "I4mm", "property": "band gap", "method": {"name": "HSE06, without phonons or spin–orbit coupling", "program": "dft", "known_error": "In our one test on a magnet of a 4d or 5d metal HSE06's gap was about 2 eV wider than the measured one, and in 44 magnetic insulators of 3d metals it missed by 0.7 eV on average."}, "notes": ["Whether the gap is direct is judged in the zone of the magnetic cell, which is twice as large as the crystal's primitive cell and folds its bands.", "Excitations within a partly filled d shell can absorb light far below this gap.", "The remaining notes are on the crystal's structure and ground state.", "r²SCAN can choose the wrong magnetic order, or give one to a crystal that really has none."], "caution": "The crystal's structure or ground state is in some doubt; see the notes after the results.", "values": {"band_gap_eV": 3.33, "gap_type": "direct", "least_direct_gap_eV": 3.33}, "structure": {"cell": {"a": 6.453, "c": 9.023}, "sites": [["Cs", "4b", 0, 0.5, 0], ["K", "2a", 0, 0, 0.2486], ["Ru", "2a", 0, 0, 0.7605], ["O", "2a", 0, 0, 0.9569], ["F", "2a", 0, 0, 0.5328], ["F", "8c", 0.2196, 0.2196, 0.7487]], "relaxed_in": "r²SCAN", "starting_structure": "a calculated one from the Open Quantum Materials Database"}, "ground_state": {"method": "r²SCAN", "program": "dft", "energy_above_hull_meV_per_atom": 0, "band_gap_eV": 1.59, "magnetic_order": "antiferromagnetic"}, "notes_on_the_results": {"notes": ["The remaining notes are on the crystal's structure and ground state.", "The ground state leaves out spin–orbit coupling, which is strong on Ru, and can change or remove the moments, and with them the order and any gap."]}, "run_times": {"this_property": ["HSE06 single point (20 atoms, 32 k-points, spin-polarised): 55 s on 16 vCPUs (Intel Xeon)."]}}